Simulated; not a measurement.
{"formula": "Cu3Mn(SeO3)4", "space_group": "P-1", "property": "magnetic ordering temperature, exchange couplings and magnons", "method": {"name": "r²SCAN+U (U = 3 eV on Cu and 1.7 eV on Mn) fit to collinear orders' energies, with a classical Monte Carlo", "program": "The DFT code and UppASD 6.0.2", "known_error": "On oxides and fluorides with a U it was mostly too low, and came within a quarter of the measured ordering temperature for 7 of 9 in our first test but only 1 of 11 in a second, where it gave 0.1 to 2 times the measured one, and it was far too high for a ferromagnetic iodide."}, "notes": ["The couplings are from the energies of collinear orders, with the relaxed crystal held. 23 runs were made, in cells of up to 40 atoms. The k-meshes have 48 to 80 points.", "In a ferrimagnet the Curie–Weiss temperature describes only the susceptibility far above the transition, and says little about the transition itself.", "Without a U, this fit gave KCuF₃ five times its measured temperature, so with spins on Cu its temperatures may be far too high.", "The Curie–Weiss temperature is much rougher than an ordering temperature, and can have the wrong sign where couplings compete.", "A coupling's neighbours are the number of such pairs that an atom of its first site has, on average.", "With a U the couplings and magnons may still be too strong. Classical spins order too low, which can hide that in the temperature.", "An element's sites are numbered as they come in the structure.", "The remaining notes are on the crystal's structure and ground state.", "In our tests on ten oxides and oxychlorides of divalent Cu, the gap in r²SCAN with a U missed measured ones by 0.4 eV on average, and was from 1.0 too narrow to 0.4 too wide.", "r²SCAN+U can choose the wrong magnetic order, or give one to a crystal that really has none.", "Where Cu is beyond divalent, the gap and the moments can be false: r²SCAN with a U gave both to LaCuO₃, whose films are paramagnetic metals (Wang et al., arXiv:2504.07369, 2025)."], "caution": "Some of these results are doubtful; see the notes after them.", "structure": {"cell": {"a": 5.265, "b": 6.032, "c": 7.455, "alpha": 90.17, "beta": 91.31, "gamma": 91.31}, "sites": [["Cu", "1a", 0, 0, 0], ["Cu", "1b", 0, 0, 0.5], ["Cu", "1e", 0.5, 0.5, 0], ["Mn", "1h", 0.5, 0.5, 0.5], ["Se", "2i", 0.0059, 0.4578, 0.2432], ["Se", "2i", 0.4979, 0.0365, 0.7541], ["O", "2i", 0.1007, 0.2954, 0.0697], ["O", "2i", 0.1085, 0.3028, 0.4244], ["O", "2i", 0.167, 0.0692, 0.7464], ["O", "2i", 0.3212, 0.5723, 0.7584], ["O", "2i", 0.3937, 0.8088, 0.4198], ["O", "2i", 0.4055, 0.796, 0.0707]], "relaxed_in": "r²SCAN+U (U = 3 eV on Cu and 1.7 eV on Mn)", "starting_structure": "a calculated one from the Materials Project"}, "values": {"curie_temperature_K": 28, "mean_field_temperature_K": 55, "curie_weiss_temperature_K": -25, "model_keeps_the_order": true, "magnon_bandwidth_meV": 29, "spin_wave_stiffness_meV_Å2": 93, "exchange_stiffness_pJ_per_m": 0.31, "mean_spins_with_what_they_induce_μB": {"Cu1": 1.0, "Cu2": 1.0, "Cu3": 1.0, "Mn": 5.0}, "chief_couplings": [{"pair": "Cu1–Cu2", "distance_Å": 3.73, "neighbours": 2, "spins": "parallel", "J_meV": 1.72}, {"pair": "Cu3–Mn", "distance_Å": 3.73, "neighbours": 2, "spins": "opposed", "J_meV": -4.82}, {"pair": "Cu2–Mn", "distance_Å": 3.96, "neighbours": 2, "spins": "opposed", "J_meV": -4.81}, {"pair": "Cu1–Cu3", "distance_Å": 4.05, "neighbours": 2, "spins": "parallel", "J_meV": 0.94}]}, "ground_state": {"method": "r²SCAN+U", "program": "dft", "energy_above_hull_meV_per_atom": 26, "magnetic_order": "ferrimagnetic"}, "notes_on_the_results": {"notes": ["They are fitted to E = −Σ J e·e over pairs of unit vectors, so a positive J favours parallel spins. There are 7 couplings, out to 5.3 Å, which take in those of longer bonds. Of the couplings, 3 are too small to tell from none, and taken as none. The fit has no separate term for 3 bonds within that reach, the shortest at 5.27 Å, so their couplings are either missing or taken in by others. The fit misses the energies by 0.80 meV per spin, where those energies span 15 meV per spin. So large a misfit could hide weak couplings that matter, so the results are rough.", "All of one atom's couplings add up to: Cu1 +5.32, Cu2 +13.1, Cu3 +11.5, Mn +19.3 meV. In such a sum each counts as positive where it favours this order. In the model, parallel spins lie 9.6 meV per spin above this order, with the structure held.", "In the model this order is stable against every small turn, so no spiral, canting or other order lies lower.", "The magnons are from linear spin-wave theory without anisotropy. Their stiffness is the geometric mean of three principal values that run from 30 to 180 meV Å².", "With the same couplings, quantum spins that all had one S would have mean-field and Curie–Weiss temperatures (S + 1)/S times as large as these classical ones. But the model's moments differ in size, and if the real spins do too, no such factor holds."]}, "run_times": {"this_property": ["r²SCAN+U single point, 23 runs (spin-polarised): from 17 s (20 atoms, 80 k-points) to 55 s (40 atoms, 48 k-points) on 16 vCPUs, summing to 13 min.", "UppASD, classical Heisenberg Monte Carlo temperature scan with the model's ground state and spin waves (4 spins and 8 couplings per cell, supercells of some thousands of spins): 20 s on 16 vCPUs (AMD EPYC).", "Together these used 3.5 vCPU-hours."]}}